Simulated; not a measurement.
{"formula": "Ni2PtSi", "space_group": "P4/mmm", "property": "Bader charges", "method": {"name": "r²SCAN, with Bader's analysis of the density", "program": "our DFT code", "known_error": "In our tests on over 100 crystals, our DFT code's and VASP's mean charges of an element differed by 0.01 e in the median, and by about 0.3 e at most, in perchlorates, where our DFT code's match a calculation with all the electrons."}, "notes": ["A Bader charge is not an oxidation state: in a salt it's usually smaller, and in an alloy it also counts how the atoms share the space.", "Our own script averages the atoms' charges, and gives any maximum of the density on a bond between two like atoms of a non-metal or metalloid to those atoms.", "Electrons between the atoms, as in an electride, count as an atom's unless the density has a maximum there.", "The values leave out spin–orbit coupling."], "values": {"mean_charges_e": {"Ni": 0.1, "Pt": -1.0, "Si": 0.79}, "mean_basin_volumes_Å3": {"Ni": 10.1, "Pt": 16.9, "Si": 10.3}}, "structure": {"cell": {"a": 3.604, "c": 3.65}, "sites": [["Ni", "2e", 0, 0.5, 0.5], ["Pt", "1a", 0, 0, 0], ["Si", "1c", 0.5, 0.5, 0]], "relaxed_in": "r²SCAN", "starting_structure": "a calculated one from the Alexandria database"}, "ground_state": {"method": "r²SCAN", "program": "our DFT code", "energy_above_hull_meV_per_atom": 64, "magnetic_order": "none"}, "notes_on_the_results": {"notes": ["The remaining notes are on the crystal's structure and ground state.", "Another structure of this formula, one from Alexandria in space group Fmmm, lies 14 meV per atom below the crystal."]}, "run_times": {"this_property": ["Our DFT code, r²SCAN single point with Bader charges (4 atoms, 4,212 k-points): 29 s on 4 vCPUs (Intel Xeon)."]}}